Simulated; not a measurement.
{"formula": "Sc4In2O9", "space_group": "P-3c1", "property": "electric field gradients and quadrupole couplings", "method": {"name": "r²SCAN", "program": "dft", "known_error": "In our tests on 74 crystals, 83 quadrupole couplings of various elements lay typically 10% from the measured ones, and within 25% four times in five, though small ones can be far off."}, "notes": ["The gradients are for atoms at rest. Vzz is the tensor's principal value of largest size. A coupling is the size of eQVzz/h, for the isotope's tabulated quadrupole moment Q (Stone, IAEA, INDC(NDS)-0833, 2021). A site's number counts its element's sites in the structure's order.", "Spin–orbit coupling is left out, which can move the gradients at and beside In. In our tests it moved some heavy elements' by next to nothing, and Bi's in Bi₂Se₃ by over half.", "The remaining notes are on the crystal's structure and ground state.", "The gap in r²SCAN is typically 20 to 30% too narrow, by our tests."], "structure": {"cell": {"a": 5.382, "c": 14.412}, "sites": [["Sc", "4d", "1/3", "2/3", 0.022], ["Sc", "4d", "1/3", "2/3", 0.3116], ["In", "4c", 0, 0, 0.1426], ["O", "6f", 0.3069, 0, 0.25], ["O", "12g", 0.0339, 0.3764, 0.9177]], "relaxed_in": "r²SCAN", "starting_structure": "a calculated one from the Alexandria database"}, "values": {"sites": {"Sc1": {"Vzz_1e21_V_per_m2": 1.73, "asymmetry": 0.0, "isotope": "45Sc", "quadrupole_coupling_size_MHz": 9.22, "highest_NQR_line_MHz": 1.98}, "Sc2": {"Vzz_1e21_V_per_m2": 1.43, "asymmetry": 0.0, "isotope": "45Sc", "quadrupole_coupling_size_MHz": 7.62, "highest_NQR_line_MHz": 1.63}, "In": {"Vzz_1e21_V_per_m2": 4.9, "asymmetry": 0.0, "Vzz_axis": "along c", "isotope": "115In", "quadrupole_coupling_size_MHz": 91.5, "highest_NQR_line_MHz": 15.3}, "O1": {"Vzz_1e21_V_per_m2": -3.0, "asymmetry": 0.2, "isotope": "17O", "quadrupole_coupling_size_MHz": 1.85, "highest_NQR_line_MHz": 0.552}, "O2": {"Vzz_1e21_V_per_m2": 4.41, "asymmetry": 0.39, "isotope": "17O", "quadrupole_coupling_size_MHz": 2.73, "highest_NQR_line_MHz": 0.796}}}, "ground_state": {"method": "r²SCAN", "program": "dft", "energy_above_hull_meV_per_atom": 45, "magnetic_order": "none"}, "notes_on_the_results": {"notes": ["By Löwdin's projections, In's p orbital along the axis of Vzz holds 0.39 electrons, and the two across it 0.42 each on average. These counts move charge from anions to cations, so they compare only between sites with like neighbours, and to about 0.03 electron. In our tests an imbalance of under 0.2 electron followed the gradient poorly."]}, "run_times": {"this_property": ["r²SCAN single point with electric field gradients (30 atoms, 144 k-points): 7 s on 16 vCPUs (AMD EPYC).", "r²SCAN single point (30 atoms, 144 k-points): 8 s on 16 vCPUs (AMD EPYC).", "Together these used 4.0 vCPU-minutes."]}}